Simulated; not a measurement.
{"formula": "Cu3NiO(PO4)2", "space_group": "P2_1/c", "property": "band gap and magnetic moments under pressure", "method": {"name": "r²SCAN+U (U = 2.4 eV on Ni), from cells of slightly less and more volume with the shape and atoms relaxed, at 0 K", "program": "dft", "known_error": "In our tests of r²SCAN on nine mostly stiff crystals without moments, the gap's dE/d ln V was on average 1.0 eV from the measured one and its dE/dP 7 meV per GPa, though a soft crystal's error per GPa can be many times that, and those tests say nothing of a magnet's slopes."}, "notes": ["The remaining notes are on the crystal's structure and ground state.", "r²SCAN binds monovalent Cu in oxides too weakly against divalent Cu and the metal, by about 0.1 eV for each Cu atom in our test against measurement. So it makes Cu₂O unstable against CuO and Cu, though the real one is stable.", "r²SCAN+U can choose the wrong magnetic order, or give one to a crystal that really has none."], "caution": "Some of these results are doubtful; see the notes after them.", "structure": {"cell": {"a": 8.204, "b": 9.85, "c": 9.764, "beta": 126.4}, "sites": [["Cu", "4e", 0.0761, 0.0495, 0.4006], ["Cu", "4e", 0.2592, 0.1883, 0.2515], ["Cu", "4e", 0.4211, 0.6077, 0.876], ["Ni", "4e", 0.2684, 0.6456, 0.5018], ["P", "4e", 0.0323, 0.1573, 0.8638], ["P", "4e", 0.389, 0.5981, 0.2474], ["O", "4e", 0.0033, 0.7527, 0.2841], ["O", "4e", 0.1076, 0.0181, 0.8519], ["O", "4e", 0.1642, 0.5617, 0.1089], ["O", "4e", 0.1664, 0.636, 0.6548], ["O", "4e", 0.1792, 0.2354, 0.0291], ["O", "4e", 0.3201, 0.0618, 0.4212], ["O", "4e", 0.4146, 0.6784, 0.3943], ["O", "4e", 0.4499, 0.6911, 0.1551], ["O", "4e", 0.486, 0.5307, 0.6958]], "relaxed_in": "r²SCAN+U (U = 2.4 eV on Ni)", "starting_structure": "a calculated one from the Materials Project"}, "values": {"gap_slope_with_pressure_meV_per_GPa": 0.7, "gap_slope_with_log_volume_eV": -0.09, "least_direct_gap_slope_with_log_volume_eV": 0.02, "log_moment_slope_with_log_volume": 0.05, "hydrostatic_bulk_modulus_GPa": 123}, "ground_state": {"method": "r²SCAN+U", "program": "dft", "energy_above_hull_meV_per_atom": 5, "band_gap_eV": 1.16, "magnetic_order": "antiferromagnetic"}, "notes_on_the_results": {"notes": ["With 2% less and more volume (steps of 0.02 in ln V), and the shape and atoms relaxed, in the same magnetic order, the pressure changes by +2.59 and −2.34 GPa, which is a bulk modulus of 123 GPa. Each 1% of volume changes a by 0.23%, b by 0.43% and c by 0.28%, and the angles too.", "The r²SCAN+U gap changes by +1 meV when squeezed and by −3 meV when stretched, so dE/d ln V is −0.09 eV and dE/dP is 0.7 meV per GPa. The two sides differ, so that slope is rough.", "The least direct gap changes by −1 meV when squeezed and by 0 meV when stretched, so its dE/d ln V is 0.02 eV and its dE/dP is −0.2 meV per GPa.", "The integral of the spin density's size, which is 0.31 μB per atom, changes by −0.10% when squeezed and by +0.09% when stretched, so d ln m/d ln V is 0.05.", "A slope of under 1 eV in the volume is within the method's error, so even its sign is unsure.", "The remaining notes are on the crystal's structure and ground state.", "The crystal has moments on Cu, which has no U, and in our tests on such compounds the gap in r²SCAN+U was typically a third of HSE06's."]}, "run_times": {"this_property": ["r²SCAN+U relaxation in a fixed cell, 7 runs (60 atoms, 60 k-points, spin-polarised): from 2.4 min (2 steps) to 7.7 min (6 steps) on 16 vCPUs, summing to 36 min.", "r²SCAN+U single point with band energies, 3 runs (60 atoms, 60 k-points, spin-polarised): from 2.5 min (bands at 59 k-points) to 3.5 min (bands at 80 k-points) on 16 vCPUs (AMD EPYC), summing to 9.0 min.", "Together these used 12 vCPU-hours."]}}